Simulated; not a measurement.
{"formula": "VMoSi", "space_group": "P-62m", "property": "orbital make-up of the electronic states", "method": {"name": "r²SCAN, with Löwdin's projections of the states", "program": "our DFT code", "known_error": "In our tests on 61 crystals, our DFT code and VASP agreed within 0.05 eV on a centre and 1 point on a share nine times in ten, but another choice of orbitals often changes a share by 10 to 60% of itself, and typically moves a centre by 0.1 eV, or by 0.3 for an early metal's d and 0.7 for a metal's p."}, "notes": ["Our DFT code projects the states on free atoms' orbitals, made orthogonal by Löwdin's method, and our own script averages over energy, so counts and shares are approximate.", "A shell's centre is the mean energy of the middle 80% of its filled states, over all its element's atoms, and its marks are the means around their 10% and 90% points. Its count includes its share of the bonds, so a formally empty shell has one too.", "Energies are from the Fermi level, and states are counted down to −17 eV. A shell may have gaps between its marks, so its centre is a mean and needn't be a level. Weight in a distant band can pull a mark far out, and the centre too.", "Densities of states are of both spins, and are converged to about 5%, except beside narrow peaks and in dips. Those at the Fermi level are averaged over about 0.1 eV, so beside a steep edge they take in its tail.", "The rest of the states lies in shells that aren't named, such as most elements' outer s, or in no orbital, as between the atoms. Most metals' empty p shells aren't projected on, so their neighbours' counts and shares take in part of that weight."], "values": {"filled_shells": {"V 3d": {"electrons_per_atom": 4.0, "centre_eV": -1.9, "lower_mark_eV": -4.7, "upper_mark_eV": -0.3}, "Mo 4d": {"electrons_per_atom": 5.4, "centre_eV": -2.85, "lower_mark_eV": -5.9, "upper_mark_eV": -0.8}, "Si 3p": {"electrons_per_atom": 2.9, "centre_eV": -4.04, "lower_mark_eV": -5.9, "upper_mark_eV": -2.1}}, "states_at_the_fermi_level_per_eV_per_atom": 0.31, "mean_states_per_eV_per_atom_in_ranges_from_the_fermi_level": {"−1.5 to 0 eV": 0.63, "−0.3 to 0 eV": 0.56, "0 to 0.3 eV": 0.51, "0 to 1.5 eV": 0.86}, "shares_at_the_fermi_level_percent": {"V 3d": 58, "Mo 4d": 31, "Si 3p": 6, "the rest": 5}, "states_at_the_fermi_level_per_eV_per_atom_of_its_element": {"V 3d": 0.53, "Mo 4d": 0.29, "Si 3p": 0.052}}, "structure": {"cell": {"a": 6.635, "c": 3.228}, "sites": [["V", "3f", 0.2577, 0, 0], ["Mo", "3g", 0.6009, 0, 0.5], ["Si", "1b", 0, 0, 0.5], ["Si", "2c", "1/3", "2/3", 0]], "relaxed_in": "r²SCAN", "starting_structure": "a calculated one from the Alexandria database"}, "ground_state": {"method": "r²SCAN", "program": "our DFT code", "energy_above_hull_meV_per_atom": 97, "magnetic_order": "none"}, "notes_on_the_results": {"notes": ["Within 1.5 eV of the Fermi level the density of states, per eV and atom and averaged over about 0.1 eV, is highest (1.43) at +1.15 eV. Within 1.5 eV of the Fermi level it is lowest (0.23) at −1.30 eV."]}, "run_times": {"this_property": ["Our DFT code, r²SCAN single point with density of states (9 atoms, 396 k-points, 2,880-point k-mesh for the density of states): 70 s on 4 vCPUs (Intel Xeon)."]}}